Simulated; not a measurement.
{"material": "amorphous SiO₂/largely crystalline HfO₂ with an oxide layer of 50% Pb and 50% Sr", "family": "dipole layers between amorphous silica and largely crystalline hafnia", "design": {"dopant": "Sr", "codopant": "Pb", "share": 50}, "added_cations_1e14_per_cm2": {"Pb": 3.63, "Sr": 3.63}, "method": "Learned potentials made this structure. NEP89 quenched the two films, and PET-MAD relaxed them, and then, with every mass set to 25 u, melted the middle of the stack at 5000 K, held it at 3200 K for 4.5 ps, cooled it to 1400 K in 9 ps and then to 100 K, and relaxed it. r²SCAN at 500 eV (PAW, Γ point, dipole correction) then relaxed it for up to 12 steps, towards 0.12 eV/Å. Atoms tagged 0 stayed where the potentials put them, and those tagged 2 moved as one body. The undoped stacks' and crystalline oxides' values were calculated beforehand in the DFT code, with the same PAW files. A threshold shift is the vacuum step of a blank, which is the same stack with a layer of HfO₂, less this stack's.", "check_against_measurements": "This method missed its check: for six elements, differences between mean shifts were 0.32 V off, where 0.25 was allowed and predicting no change gives 0.44. That supports a large change's direction, and not its size. The other quantities are unchecked. No measured shift was compared for Pb. Measured with Sr alone, in other stacks: the most negative of five caps of unknown dose (Kirsch et al., Applied Physics Letters, 2008), whose shifts were 0.25 to 0.6 V in size (Sivasubramani et al., VLSI Symposium 2007).", "limits": "There is no silicon channel, gate metal or fixed charge, and the layer was put at the interface by hand. The potentials have no explicit long-range electrostatics. PET-MAD's energies favour large dipoles more than r²SCAN's do, so it probably exaggerates differences between layers. The slab's free faces can set its gap. The melt's height is fixed by an assumed volume for each oxide, which the added thickness mostly repeats.", "note": "This is one small glass. Its step scatters from glass to glass by 0.6 to 1.2 V, depending on the layer, so only the mean of many is a prediction. A state's shares are as the DFT code divides it among the atoms, and another division would give other shares.", "zero_of_the_shifts": "The blank only adds HfO₂ to HfO₂, which should shift nothing, yet its vacuum step lies 0.26 ± 0.05 V from that of the stack with no layer, for an unknown cause. So the zero of these shifts is unsure by about that much, and those from the blank were mostly more negative than the measured ones.", "threshold_shift_of_all_cells_V": {"mean": -1.064, "standard_error": 0.081, "cells": 126, "mean_from_the_stack_with_no_layer": -0.791}, "r2SCAN": {"vacuum_step_hafnia_less_silica_eV": -0.074, "slab_gap_eV": 3.296, "highest_filled_state_shares": {"O": 0.79, "Si": 0.01, "Hf": 0.04, "Pb": 0.16, "Sr": 0.0}, "lowest_empty_state_shares": {"O": 0.4, "Si": 0.03, "Hf": 0.01, "Pb": 0.55, "Sr": 0.02}, "threshold_shift_V": -0.38, "largest_force_left_eV_per_angstrom": 0.06, "dopants": {"Pb": {"effective_coordination_number": 3.44, "oxygen_bond_angstrom": 2.365, "share_of_its_oxygens_on_Si": 0.67, "share_of_its_oxygens_on_Hf": 0.4}, "Sr": {"effective_coordination_number": 5.57, "oxygen_bond_angstrom": 2.55, "share_of_its_oxygens_on_Si": 0.68, "share_of_its_oxygens_on_Hf": 0.59}}, "Si_O_Si_bridges": 38, "oxygens_on_one_Si": 20, "O_O_bonds": 0}, "structure_from_the_learned_potentials": {"cell_angstrom": [10.5, 10.5, 30.0], "elements": "O O Si Si Si O O O Si O O Si O O Si O Si O Si Si O O O O O Si O Si O O O O Si O Si Si O O Si O O O O Si O O O O O O Si O O Si O O O O O O Si O Si O Si Si O O O Si Si O O O O O O O Hf O O Hf O Hf O Hf Hf O Hf O Hf Hf O O Hf O O O Hf O O O O O O Hf O O Hf O O Hf O O Hf O Hf O Hf O Hf Hf Hf O Hf O Hf O O O Hf O O O O O O O O O Hf O O Hf O Pb Sr Sr O Sr O Pb O O O Sr O Pb Pb O", "tags": "1110001110011001101110100001111000000010001001111010111100111110101110002211112111212211122112112221222112211121111121111221221112121211221111121111111111111111", "positions_angstrom": [[4.14, 6.179, 12.156], [6.506, 0.985, 10.879], [0.383, 6.416, 11.028], [5.177, 0.056, 7.16], [10.236, 8.836, 7.546], [8.065, 0.122, 8.86], [5.038, 1.651, 12.804], [6.557, 8.937, 10.598], [2.418, 6.832, 16.355], [1.141, 4.42, 7.94], [4.697, 5.555, 5.98], [2.989, 5.144, 11.678], [6.666, 7.916, 14.595], [2.021, 5.082, 5.575], [1.091, 3.98, 6.374], [0.136, 7.976, 11.428], [7.657, 6.776, 13.966], [6.965, 6.523, 7.123], [6.692, 10.278, 9.765], [6.245, 4.006, 9.687], [0.948, 6.412, 9.506], [5.476, 10.496, 8.723], [8.161, 6.912, 9.52], [4.266, 1.364, 6.761], [8.49, 2.088, 7.131], [3.159, 6.142, 6.106], [2.283, 10.496, 5.79], [5.078, 1.761, 11.181], [1.484, 5.766, 11.998], [1.278, 2.059, 10.633], [9.152, 7.051, 14.539], [9.384, 10.019, 6.75], [2.674, 8.983, 6.304], [4.204, 9.258, 6.881], [2.622, 1.268, 6.774], [8.585, 3.684, 6.787], [8.774, 4.814, 7.967], [2.877, 6.382, 7.693], [2.234, 0.954, 9.989], [6.706, 0.15, 6.554], [2.934, 7.616, 5.422], [1.292, 8.655, 7.135], [9.718, 10.453, 11.397], [8.154, 0.487, 7.282], [1.854, 2.555, 6.195], [6.779, 5.141, 10.761], [2.959, 4.921, 10.012], [0.905, 6.517, 15.778], [2.887, 0.991, 14.194], [9.471, 7.399, 7.354], [4.361, 0.543, 13.787], [7.084, 4.106, 6.196], [7.692, 6.985, 12.337], [9.405, 1.95, 15.433], [5.099, 3.247, 10.594], [9.884, 8.493, 16.676], [10.009, 3.853, 5.941], [5.543, 4.683, 8.344], [1.728, 9.967, 10.525], [7.404, 3.022, 9.34], [7.993, 6.166, 10.956], [3.1, 3.858, 12.665], [0.187, 9.404, 10.64], [2.164, 1.002, 8.333], [9.833, 7.035, 16.05], [2.068, 5.464, 8.756], [8.484, 1.269, 16.652], [3.76, 1.005, 10.594], [4.409, 9.457, 13.292], [8.352, 6.4, 7.986], [6.032, 5.204, 6.87], [10.206, 9.215, 9.127], [9.36, 3.338, 22.934], [1.855, 10.199, 22.315], [9.369, 1.454, 20.795], [6.413, 2.828, 15.708], [7.051, 5.373, 14.454], [2.488, 5.281, 20.679], [3.297, 8.599, 22.763], [10.225, 3.38, 19.007], [5.005, 9.15, 17.114], [6.197, 1.224, 16.795], [9.939, 8.683, 24.578], [5.927, 3.779, 21.577], [1.885, 1.604, 24.24], [3.066, 1.563, 22.577], [8.785, 1.844, 18.757], [5.099, 5.76, 21.683], [4.987, 8.652, 15.226], [4.114, 3.381, 22.73], [8.672, 1.42, 22.729], [0.45, 0.103, 20.608], [1.857, 1.775, 20.714], [6.796, 4.755, 23.474], [5.946, 10.435, 21.635], [2.53, 3.489, 18.757], [9.751, 7.033, 22.692], [7.198, 7.746, 24.505], [5.922, 6.619, 23.553], [4.709, 6.821, 19.093], [9.866, 10.174, 22.438], [1.49, 3.555, 22.44], [1.966, 8.651, 24.394], [6.814, 1.962, 21.96], [2.384, 7.985, 17.479], [0.612, 6.925, 24.153], [1.709, 6.815, 22.455], [9.162, 3.559, 15.5], [6.185, 7.418, 20.557], [2.746, 0.009, 18.806], [1.878, 5.03, 24.463], [3.612, 1.823, 19.224], [5.622, 5.063, 16.981], [7.929, 3.723, 18.182], [7.467, 4.422, 16.311], [7.563, 9.066, 21.004], [8.705, 5.243, 22.694], [7.719, 6.783, 19.342], [1.182, 3.768, 20.357], [9.01, 5.892, 16.912], [1.074, 6.957, 20.475], [3.009, 5.176, 22.754], [0.497, 3.387, 24.134], [0.472, 1.797, 15.833], [8.368, 8.542, 23.1], [9.881, 1.422, 24.422], [3.795, 8.773, 18.82], [10.196, 5.207, 21.053], [10.305, 0.468, 18.698], [7.365, 10.336, 23.098], [4.306, 4.994, 18.423], [9.902, 5.213, 24.475], [2.922, 5.381, 16.872], [5.382, 8.391, 22.316], [7.429, 6.857, 22.136], [5.031, 3.645, 19.739], [3.927, 6.766, 23.815], [4.293, 0.023, 23.001], [5.386, 0.263, 15.074], [3.514, 7.272, 15.204], [8.951, 5.183, 19.281], [4.484, 1.287, 20.915], [7.739, 4.47, 20.893], [0.673, 10.272, 24.028], [0.066, 8.673, 20.144], [1.443, 2.342, 13.107], [9.312, 2.152, 10.23], [0.792, 4.093, 16.878], [6.992, 1.01, 18.702], [4.655, 4.728, 14.47], [9.504, 5.531, 11.191], [4.365, 8.278, 11.198], [5.357, 9.279, 19.941], [2.822, 8.21, 20.673], [4.51, 1.848, 17.487], [1.132, 10.214, 16.841], [9.066, 1.318, 13.979], [8.505, 8.932, 18.724], [8.197, 10.083, 13.006], [0.408, 5.967, 18.867]]}, "structure_after_r2SCAN": {"cell_angstrom": [10.5, 10.5, 30.0], "elements": "O O Si Si Si O O O Si O O Si O O Si O Si O Si Si O O O O O Si O Si O O O O Si O Si Si O O Si O O O O Si O O O O O O Si O O Si O O O O O O Si O Si O Si Si O O O Si Si O O O O O O O Hf O O Hf O Hf O Hf Hf O Hf O Hf Hf O O Hf O O O Hf O O O O O O Hf O O Hf O O Hf O O Hf O Hf O Hf O Hf Hf Hf O Hf O Hf O O O Hf O O O O O O O O O Hf O O Hf O Pb Sr Sr O Sr O Pb O O O Sr O Pb Pb O", "tags": "1110001110011001101110100001111000000010001001111010111100111110101110002211112111212211122112112221222112211121111121111221221112121211221111121111111111111111", "positions_angstrom": [[4.139, 6.257, 12.034], [6.458, 1.004, 10.879], [0.379, 6.445, 11.012], [5.177, 0.056, 7.16], [10.236, 8.836, 7.546], [8.065, 0.122, 8.86], [4.916, 1.787, 12.71], [6.571, 8.986, 10.604], [2.329, 6.903, 16.026], [1.141, 4.42, 7.94], [4.697, 5.555, 5.98], [2.991, 5.197, 11.625], [6.631, 7.998, 14.44], [2.021, 5.082, 5.575], [1.091, 3.98, 6.374], [0.122, 7.992, 11.421], [7.566, 6.844, 13.776], [6.965, 6.523, 7.123], [6.708, 10.316, 9.75], [6.28, 3.963, 9.635], [0.95, 6.428, 9.491], [5.476, 10.496, 8.723], [8.125, 6.938, 9.49], [4.266, 1.364, 6.761], [8.49, 2.088, 7.131], [3.159, 6.142, 6.106], [2.283, 10.496, 5.79], [5.019, 1.792, 11.096], [1.481, 5.785, 11.967], [1.188, 2.081, 10.58], [9.089, 7.088, 14.256], [9.384, 10.019, 6.75], [2.674, 8.983, 6.304], [4.204, 9.258, 6.881], [2.622, 1.268, 6.774], [8.585, 3.684, 6.787], [8.774, 4.814, 7.967], [2.877, 6.382, 7.693], [2.164, 0.976, 9.972], [6.706, 0.15, 6.554], [2.934, 7.616, 5.422], [1.292, 8.655, 7.135], [9.663, 10.448, 11.382], [8.154, 0.487, 7.282], [1.854, 2.555, 6.195], [6.836, 5.064, 10.728], [2.957, 4.908, 9.983], [0.824, 6.562, 15.452], [2.825, 0.96, 14.119], [9.471, 7.399, 7.354], [4.292, 0.596, 13.606], [7.084, 4.106, 6.196], [7.593, 7.069, 12.169], [9.241, 2.096, 15.008], [5.074, 3.251, 10.473], [9.861, 8.597, 16.302], [10.009, 3.853, 5.941], [5.543, 4.683, 8.344], [1.69, 9.996, 10.545], [7.444, 2.968, 9.33], [7.983, 6.163, 10.895], [3.107, 3.912, 12.599], [0.154, 9.423, 10.638], [2.164, 1.002, 8.333], [9.781, 7.114, 15.748], [2.068, 5.464, 8.756], [8.369, 1.361, 16.218], [3.704, 1.022, 10.545], [4.331, 9.542, 13.031], [8.352, 6.4, 7.986], [6.032, 5.204, 6.87], [10.206, 9.215, 9.127], [9.325, 3.476, 22.504], [1.819, 10.337, 21.886], [9.342, 1.577, 20.366], [6.285, 2.952, 15.431], [6.929, 5.45, 14.212], [2.472, 5.415, 20.21], [3.262, 8.737, 22.334], [10.156, 3.494, 18.597], [4.874, 9.277, 16.781], [6.117, 1.31, 16.484], [9.904, 8.82, 24.149], [5.888, 3.905, 21.171], [1.85, 1.742, 23.81], [3.031, 1.7, 22.148], [8.731, 1.951, 18.393], [5.061, 5.891, 21.253], [4.9, 8.709, 14.938], [4.079, 3.519, 22.3], [8.636, 1.558, 22.3], [0.44, 0.22, 20.164], [1.795, 1.925, 20.3], [6.76, 4.893, 23.045], [5.91, 10.573, 21.205], [2.44, 3.601, 18.336], [9.716, 7.17, 22.263], [7.162, 7.884, 24.076], [5.887, 6.757, 23.124], [4.619, 6.97, 18.733], [9.83, 10.312, 22.009], [1.454, 3.692, 22.011], [1.931, 8.788, 23.964], [6.778, 2.097, 21.519], [2.286, 8.023, 17.185], [0.576, 7.063, 23.724], [1.673, 6.952, 22.026], [9.051, 3.698, 15.166], [6.13, 7.552, 20.138], [2.58, 0.108, 18.483], [1.842, 5.168, 24.034], [3.505, 1.931, 18.832], [5.537, 5.18, 16.754], [7.842, 3.816, 17.865], [7.357, 4.52, 16.046], [7.524, 9.212, 20.565], [8.669, 5.38, 22.265], [7.671, 6.92, 18.934], [1.115, 3.915, 19.939], [8.934, 5.995, 16.62], [1.022, 7.081, 20.052], [2.973, 5.313, 22.325], [0.462, 3.525, 23.705], [0.324, 1.872, 15.344], [8.332, 8.68, 22.67], [9.846, 1.56, 23.992], [3.706, 8.897, 18.473], [10.158, 5.35, 20.635], [10.244, 0.594, 18.257], [7.329, 10.474, 22.668], [4.148, 5.133, 18.148], [9.866, 5.351, 24.045], [2.868, 5.436, 16.466], [5.346, 8.528, 21.887], [7.39, 7.0, 21.707], [4.928, 3.747, 19.352], [3.892, 6.904, 23.386], [4.257, 0.161, 22.572], [5.41, 0.296, 14.785], [3.388, 7.4, 14.882], [8.889, 5.311, 18.881], [4.423, 1.407, 20.489], [7.696, 4.606, 20.48], [0.638, 10.41, 23.598], [0.024, 8.796, 19.701], [1.438, 2.384, 13.031], [9.184, 2.343, 10.76], [0.705, 4.172, 16.49], [6.928, 1.115, 18.358], [4.57, 4.743, 14.38], [9.496, 5.553, 11.165], [4.342, 8.311, 10.99], [5.296, 9.418, 19.527], [2.764, 8.346, 20.287], [4.363, 1.852, 17.082], [1.102, 10.321, 16.414], [8.853, 1.594, 13.5], [8.447, 9.072, 18.326], [8.064, 10.087, 12.895], [0.395, 6.045, 18.458]]}, "run_times": ["melt and quench of 2 cells with the learned potential PET-MAD, 64 runs (160 atoms): 3,573 to 6,079 s each on 4 vCPUs (AMD EPYC, Intel Xeon).", "r²SCAN relaxation, 128 runs (160 atoms): 104 to 586 s each on 16 vCPUs (AMD EPYC, Intel Xeon).", "HSE06 single point, 4 runs (160 atoms): 405 to 635 s each on 16 vCPUs (AMD EPYC)."]}